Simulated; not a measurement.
{"formula": "Eu(CO3)F", "space_group": "C2", "property": "magnetic ground state among collinear orders", "method": {"name": "r²SCAN", "program": "dft", "known_error": "On compounds whose moments are Eu's in our tests, it told rightly whether a magnet has a net moment or is an antiferromagnet in 40 of 65, gave a net moment to 25 of the 51 antiferromagnets, and gave moments to all 6 that have no magnetic order. Its competing phases and elements may have used any of our builds. Put on one zero, their energies agreed within 0.13 meV per atom in nine of ten, but about one magnetic run in fifty ended in another state."}, "notes": ["The moments are spins alone, and a site's is that within a sphere whose radius is about 0.4 of its atom's shortest bond.", "A label such as Eu1 counts that element's sites, in the structure's order.", "r²SCAN puts Eu's filled 4f levels too high, which narrows the gap of a compound of divalent Eu or closes it, and its volume can be 5% too small. It also binds trivalent Eu too weakly, by about 0.6 eV for each Eu atom beyond its usual error, in our test against measurement.", "Beside the open 4f shell of trivalent Ce, Eu or Yb, the gap in r²SCAN usually opens at the 4f levels, and was 4 to 8 times too narrow in our tests on five oxides."], "caution": "Some of these results are doubtful; see the notes after them.", "structure": {"cell": {"a": 15.547, "b": 7.04, "c": 9.681, "beta": 128.35}, "sites": [["Eu", "4c", 0.0001, 0, 0.2515], ["Eu", "4c", 0.1635, 0.5082, 0.4276], ["Eu", "4c", 0.1639, 0.5082, 0.9293], ["C", "2a", 0, 0.2711, 0], ["C", "2b", 0, 0.2651, 0.5], ["C", "4c", 0.1999, 0.8725, 0.6997], ["C", "4c", 0.2007, 0.8713, 0.2007], ["O", "2a", 0, 0.0878, 0], ["O", "2b", 0, 0.0819, 0.5], ["O", "4c", 0.0027, 0.3502, 0.3868], ["O", "4c", 0.0026, 0.3573, 0.8869], ["O", "4c", 0.1488, 0.8189, 0.5414], ["O", "4c", 0.1498, 0.8182, 0.0423], ["O", "4c", 0.1655, 0.8391, 0.2879], ["O", "4c", 0.1649, 0.8411, 0.7875], ["O", "4c", 0.2079, 0.4621, 0.72], ["O", "4c", 0.2087, 0.4629, 0.2214], ["F", "4c", 0.0004, 0.6706, 0.7488], ["F", "4c", 0.167, 0.1719, 0.4159], ["F", "4c", 0.1668, 0.1721, 0.9182]], "relaxed_in": "r²SCAN", "starting_structure": "a guess, made by putting other elements into another crystal's structure, and relaxing or resizing it with learned potentials"}, "values": {"magnetic_order": "ferromagnetic", "kind_of_order_is_decided_in_this_method": false, "net_moment_μB_per_formula_unit": 6.0, "magnetisation_T": 1.01, "site_moments_μB": {"Eu1": 6.03, "Eu3": 6.03, "Eu2": 6.04, "O2": -0.05, "O1": -0.04, "O10": -0.04, "O9": -0.04, "O3": -0.05, "O4": -0.04, "O5": -0.04, "O6": -0.04, "O8": -0.05, "O7": -0.05}, "list_of_orders_from_another_structure_or_filling": [{"order": "spins opposed in 2/3 of the Eu–Eu pairs at 4.03 Å, 2/3 at 4.09 Å, half at 4.84 Å and 1/3 at 7.05 Å", "energy_meV_per_magnetic_atom": -65}, {"order": "parallel spins", "energy_meV_per_magnetic_atom": 0}, {"order": "spins opposed in 2/3 of the Eu–Eu pairs at 4.03 Å, 1/3 at 4.09 Å, none at 4.84 Å and 2/3 at 7.05 Å", "energy_meV_per_magnetic_atom": 4.3}, {"order": "spins opposed in none of the Eu–Eu pairs at 4.03 Å, 2/3 at 4.09 Å, none at 4.84 Å and 2/3 at 7.05 Å", "energy_meV_per_magnetic_atom": 5.5}, {"order": "spins opposed in none of the Eu–Eu pairs at 4.03 Å, none at 4.09 Å, all at 4.84 Å and none at 7.05 Å", "energy_meV_per_magnetic_atom": 10.9}]}, "ground_state": {"method": "r²SCAN", "program": "dft", "energy_above_hull_meV_per_atom": 0}, "notes_on_the_results": {"notes": ["Opposed spins lay about as low or lower in the rougher runs, and that order may not have been relaxed in the structure by which parallel spins then gained, so the kind of order isn't decided.", "By their coarse meshes of k-points, the list's energies can be several meV off.", "The crystal's relaxation began in space group P-62m with 18 atoms in the primitive cell, and didn't keep that symmetry.", "Its Eu has a moment of about 6 μB, which marks it as trivalent, or nearly so. The real trivalent ion has no moment in its ground state, since its orbital moment, which is left out here, cancels its spin. r²SCAN also puts its one empty majority-spin 4f level at or just above the Fermi level, which closes any real gap or makes it far too narrow.", "The pairs that O bridges at over 140° are Eu–O–Eu at 4.81 to 4.87 Å (151 to 153°).", "This is the lowest state found from 11 collinear starts. The list's distances and energies, per Eu, are from rougher runs with fewer k-points, on the structure to which parallel spins first relaxed. With the two compared states relaxed and with the full k-points, the best other state (spins opposed in 2/3 of the pairs at 4.03 Å, 2/3 at 4.09 Å, none at 4.84 Å and none at 7.05 Å) lies 4.5 meV per Eu higher. The list leaves out further states, from +5.9 up.", "Parallel spins gain 97 meV per Eu by a distortion that changes the crystal's symmetry, to which an opposed order led, and the comparison allows for that. Much of that gain may come from another filling of the f orbitals, and not from the atoms' moves.", "The list is from before parallel spins gained 97 meV per Eu, so its differences hold much of that gain, and aren't couplings of the spins."]}}